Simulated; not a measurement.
{"formula": "Pb4I3Br5", "space_group": "P3m1", "property": "refractive index and optical absorption", "method": {"name": "r²SCAN with spin–orbit coupling, by independent particles, with the shift that would give HSE06's gap without the coupling, and without excitons, local fields or phonons", "program": "dft", "known_error": "In our tests it missed 15 measured gaps of compounds of Tl, Pb or Bi by 0.4 eV on average, mostly too low, and eight refractive indices were 4% too high."}, "notes": ["Each transition is smeared by 0.1 eV, which limits how well an onset is placed.", "Local fields would lower the index and the absorption most for light polarised perpendicular to its layers. In our tests on four layered semiconductors, that index less the one within the layers was 0.2 to 0.6 too high, so a large birefringence may be half the real one, and a small one many times too small or of the wrong sign.", "In our tests on five halides of Tl or Pb, HSE06's gap with the coupling was 0.4 to 1.0 eV narrower than the measured one.", "The remaining notes are on the crystal's structure and ground state.", "Without spin–orbit coupling, the gap in r²SCAN+rVV10 of a halide of Tl or Pb is typically about 10% too narrow.", "With spin–orbit coupling a gap in r²SCAN+rVV10 is usually too narrow, so it needn't be nearer the real one than the gap without."], "values": {"refractive_index_at_long_wavelengths": 2.38, "electronic_permittivity": 5.67, "refractive_index_at_589_nm": 2.6, "refractive_index_at_589_nm_by_polarisation": {"across c": 2.66, "along c": 2.5}, "birefringence_at_long_wavelengths": 0.102, "birefringence_at_589_nm": 0.161, "abbe_number": null, "onset_of_direct_absorption_at_1_per_μm_eV": 2.54, "onset_above_band_gap_eV": 0.23, "onset_of_direct_absorption_at_10_per_μm_eV": 3.06, "direct_absorption_at_589_nm_per_μm": 0, "efficiency_of_an_ideal_solar_cell_0.5_μm_thick_by_direct_absorption_percent": 11.2}, "structure": {"cell": {"a": 4.474, "c": 26.113}, "sites": [["Pb", "1a", 0, 0, 0], ["Pb", "1a", 0, 0, 0.2559], ["Pb", "1b", "1/3", "2/3", 0.4897], ["Pb", "1b", "1/3", "2/3", 0.745], ["I", "1a", 0, 0, 0.5637], ["I", "1a", 0, 0, 0.8189], ["I", "1b", "1/3", "2/3", 0.074], ["Br", "1b", "1/3", "2/3", 0.3177], ["Br", "1c", "2/3", "1/3", 0.1933], ["Br", "1c", "2/3", "1/3", 0.4278], ["Br", "1c", "2/3", "1/3", 0.6828], ["Br", "1c", "2/3", "1/3", 0.938]], "relaxed_in": "r²SCAN+rVV10", "starting_structure": "a calculated one from the Open Quantum Materials Database"}, "ground_state": {"method": "r²SCAN+rVV10", "program": "dft", "energy_above_hull_meV_per_atom": 28, "magnetic_order": "none"}, "notes_on_the_results": {"notes": ["Every transition is moved up by 0.41 eV, which without the coupling would make the least direct gap 3.01 eV, as in HSE06. The coupling narrows r²SCAN's least direct gap by 0.68 eV, to 1.92 eV, which the shift makes 2.33 eV. It narrows r²SCAN's band gap by 0.69 eV, and the same change turns the 3.01 eV in HSE06 into 2.32 eV.", "Some polarisation reaches 1 per μm at 2.52 eV, and at 2.71 eV all of them do, a spread of 0.19 eV. By axis, it is first reached at 2.52 eV across c and 2.71 eV along c.", "Up to 9 eV, the mean ε₂, smoothed by 0.1 eV, has peaks of 8.2 at 4.1 eV and 8.5 at 5.8 eV.", "The mean index rises by 0.2579 from 656 to 486 nm, for an Abbe number of 6.2, which doesn't count, since the crystal absorbs at or near those wavelengths.", "Sunlight (AM1.5G) offers 8.7 mA/cm² above the band gap of 2.32 eV, of which a film 500 nm thick on a mirror, with no reflection at its front, absorbs 6.1. With only the radiative loss of a perfect absorber with that gap, a film's efficiency would be 11.2%.", "Without the coupling, by the same functional and shift, absorption would reach 1 per μm at 3.49 eV, which is 0.48 eV above its band gap of 3.01 eV; the spread between polarisations would be 0.33 eV; the index at 589 nm would be 2.43; the Abbe number would be 12.5; a film's efficiency would be 1.7%."]}, "run_times": {"this_property": ["r²SCAN single point, 2 runs (12 atoms): 16 s (25 k-points) and 60 s (144 k-points) on 4 vCPUs (Intel Xeon).", "r²SCAN single point with band energies, 2 runs (12 atoms, 25 k-points): 34 s (bands at 14 k-points) and 42 s (bands at 26 k-points) on 4 vCPUs (Intel Xeon).", "HSE06 single point with band energies (12 atoms, 25 k-points, bands at 5 k-points): 73 s on 16 vCPUs (Intel Xeon).", "r²SCAN+SOC single point with band energies (12 atoms, 25 k-points, with a search for the band edges over many further k-points): 18 s on 16 vCPUs (Intel Xeon).", "r²SCAN+SOC single point with independent-particle optics (12 atoms, 98 k-points, 2,646-point k-mesh for the optics, 296 bands): 25 min on 16 vCPUs (Intel Xeon).", "r²SCAN single point with independent-particle optics (12 atoms, 98 k-points, 2,646-point k-mesh for the optics, 148 bands): 3.7 min on 16 vCPUs (Intel Xeon).", "r²SCAN single point with independent-particle optics (12 atoms, 98 k-points, 148 bands, k·p interpolation between the k-points): 2.5 min on 4 vCPUs (Intel Xeon).", "Together these used 8.5 vCPU-hours."]}}